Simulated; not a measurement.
{"formula": "K4V2O5S2", "space_group": "C2/m", "property": "effective masses", "method": {"name": "r²SCAN without spin–orbit coupling or phonons, as the bare bands' conductivity masses, averaged over each edge's carriers at 300 K", "program": "The DFT code and BoltzTraP2 26.3.1", "known_error": "We have no test on bands as narrow as its holes', whose masses depend strongly on the functional, and whose real carriers often hop as small polarons, while in our tests the electrons' masses of 12 semiconductors were 8% off HSE06's."}, "notes": ["A carrier's mass is the harmonic mean over directions.", "The distance to the next band is the least at one k-point, among the states within 0.1 eV of the edge.", "Values are capped at 50 mₑ. A heavier mass is only rough, and the interpolation's noise can make it far too light.", "Coordinates of k are in the reciprocal axes of the conventional cell.", "The remaining notes are on the crystal's structure and ground state.", "The gap in r²SCAN is typically 20 to 30% too narrow, by our tests."], "values": {"electron_mass_mₑ": 2.3, "electron_masses_by_direction_mₑ": {"at 2° from the normal to the bc plane": 1.4, "along b": 2.6, "at 2° from c": 4.6}, "electron_density_of_states_mass_mₑ": 2.2, "effective_density_of_conduction_states_at_300_K_per_cm3": 8.4e+19, "conduction_bottom_at": "zone-boundary point k = (1, 0, 0)", "distance_to_the_next_conduction_band_eV": 0.65, "hole_mass_mₑ": 3.8, "hole_masses_by_direction_mₑ": {"along b": 1.8, "along a": 4.6, "normal to the ab plane": "over 50"}, "hole_density_of_states_mass_mₑ": 5.7, "effective_density_of_valence_states_at_300_K_per_cm3": 3.4e+20, "valence_top_at": "zone-boundary point k = (0, 0, 0.5)", "distance_to_the_next_valence_band_eV": 0.26}, "structure": {"cell": {"a": 12.017, "b": 6.153, "c": 7.562, "beta": 105.25}, "sites": [["K", "2a", 0, 0, 0], ["K", "2c", 0, 0, 0.5], ["K", "4i", 0.2951, 0, 0.3183], ["V", "4i", 0.3841, 0, 0.7928], ["O", "2b", 0, 0.5, 0], ["O", "8j", 0.1049, 0.278, 0.3273], ["S", "4i", 0.2157, 0, 0.8463]], "relaxed_in": "r²SCAN", "starting_structure": "a calculated one, made by putting other elements into a structure from the Materials Project or the Crystallography Open Database and relaxing it with the learned potential PET-OMat"}, "ground_state": {"method": "r²SCAN", "program": "dft", "energy_above_hull_meV_per_atom": 10, "magnetic_order": "none"}, "notes_on_the_results": {"notes": ["Holes, whose edge lies at the zone-boundary point k = (0, 0, 0.5): 1.75 mₑ along b, 4.60 along a and 130 normal to the ab plane, with a harmonic mean of 3.76. Their density-of-states mass, with all bands and valleys, is 5.68 mₑ. At the edge's own wavevector, the next band lies 0.54 eV lower. Among the states within 0.1 eV of the edge, that vertical distance falls to about 0.26 eV."]}, "run_times": {"this_property": ["r²SCAN single point with band energies, 4 runs (13 atoms, 36 k-points): from 9 s (bands at 72 k-points) to 20 s (bands at 320 k-points) on 16 vCPUs (Intel Xeon), summing to 54 s.", "r²SCAN single point with band energies, 2 runs (13 atoms, 36 k-points): 11 s (bands at 5 k-points) and 17 s (bands at 1 k-point) on 4 vCPUs (Intel Xeon).", "BoltzTraP2, band interpolation and Boltzmann transport (13 atoms, 3 bands, 330 irreducible k-points): 5 s on 4 vCPUs (AMD EPYC).", "Together these used 17 vCPU-minutes."]}}